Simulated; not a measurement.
{"formula": "GdAg2In", "space_group": "Fm-3m", "property": "magnetic moments under pressure", "method": {"name": "r²SCAN, from cells of slightly less and more volume with the shape and atoms relaxed, at 0 K", "program": "dft", "known_error": "In our tests of r²SCAN on three strongly magnetic metals, the net moment's fall with pressure was within 12% of the measured one in two of them, but three times too small in YFe₂, and in 29 crystals whose d ln m/d ln V was 1 or more, another meta-GGA found no magnetic order in half, and typically differed by a factor of two in the rest."}, "notes": ["The remaining notes are on the crystal's structure and ground state.", "r²SCAN can choose the wrong magnetic order in a metal."], "values": {"log_moment_slope_with_log_volume": 0.05, "hydrostatic_bulk_modulus_GPa": 82.5}, "structure": {"cell": {"a": 6.994}, "sites": [["Gd", "4a", 0, 0, 0], ["Ag", "8c", 0.25, 0.25, 0.25], ["In", "4b", 0.5, 0.5, 0.5]], "relaxed_in": "r²SCAN", "starting_structure": "a measured one from the Crystallography Open Database"}, "ground_state": {"method": "r²SCAN", "program": "dft", "energy_above_hull_meV_per_atom": 0, "magnetic_order": "antiferromagnetic"}, "notes_on_the_results": {"notes": ["With 2% less and more volume (steps of 0.02 in ln V), and the shape and atoms relaxed, in the same magnetic order, the pressure changes by +1.73 and −1.57 GPa, which is a bulk modulus of 82.5 GPa.", "The integral of the spin density's size, which is 1.86 μB per atom, changes by −0.10% when squeezed and by +0.10% when stretched, so d ln m/d ln V is 0.05."]}, "run_times": {"this_property": ["r²SCAN relaxation in a fixed cell, 5 runs (8 atoms, 500 k-points, spin-polarised): from 10 s (1 step) to 17 s (3 steps) on 16 vCPUs (AMD EPYC), summing to 66 s."]}}